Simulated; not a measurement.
{"formula": "C4N5S3Cl3", "space_group": "P2_1/m", "property": "refractive index and optical absorption", "method": {"name": "r²SCAN+rVV10 by independent particles, moved to HSE06's gap, without excitons, local fields, phonons or spin–orbit coupling", "program": "dft", "known_error": "In our tests on three crystals of molecules or rare-gas atoms the refractive index was 6 to 9% too high, partly because their relaxed cells are denser than the measured ones."}, "notes": ["Local fields, which are strong in a molecule or a molecular ion, would lower the index most along its bonds, and can halve the birefringence.", "The onsets rest on HSE06's gap, which is too narrow in such crystals, and leave out excitons, which lower a real edge and so take back much of that error, or reverse it. In our two tests, that gap lay 0.3 and 0.4 eV above the measured edge of absorption.", "Coordinates of k are in the reciprocal axes of the conventional cell."], "caution": "The crystal's structure or ground state is in some doubt; see the notes after the results.", "structure": {"cell": {"a": 8.609, "b": 6.673, "c": 9.322, "beta": 111.35}, "sites": [["C", "2e", 0.0505, 0.25, 0.3736], ["C", "2e", 0.1313, 0.25, 0.6778], ["C", "2e", 0.254, 0.25, 0.6061], ["C", "2e", 0.927, 0.25, 0.4465], ["N", "2e", 0.1972, 0.25, 0.8312], ["N", "2e", 0.211, 0.25, 0.4518], ["N", "2e", 0.4109, 0.25, 0.7066], ["N", "2e", 0.9656, 0.25, 0.5954], ["N", "2e", 0.9854, 0.25, 0.2156], ["S", "2e", 0.0771, 0.25, 0.1031], ["S", "2e", 0.3975, 0.25, 0.8753], ["S", "2e", 0.7201, 0.25, 0.3167], ["Cl", "2e", 0.5961, 0.25, 0.4611], ["Cl", "4f", 0.2517, 0.0134, 0.1619]], "relaxed_in": "r²SCAN+rVV10", "starting_structure": "a measured one from the Crystallography Open Database"}, "values": {"refractive_index_at_long_wavelengths": 2.16, "electronic_permittivity": 4.65, "refractive_index_at_589_nm": 2.43, "refractive_index_at_589_nm_by_polarisation": {"along b": 1.87, "at 27° from a": 2.29, "at 49° from c": 3.0}, "birefringence_at_long_wavelengths": 0.646, "birefringence_at_589_nm": 1.132, "abbe_number": null, "onset_of_direct_absorption_at_1_per_μm_eV": 2.41, "onset_above_band_gap_eV": 0.13, "onset_of_direct_absorption_at_10_per_μm_eV": 2.49, "direct_absorption_at_589_nm_per_μm": 0, "efficiency_of_an_ideal_solar_cell_0.5_μm_thick_by_direct_absorption_percent": 13.3}, "ground_state": {"method": "r²SCAN+rVV10", "program": "dft", "energy_above_hull_meV_per_atom": 252, "magnetic_order": "none"}, "notes_on_the_results": {"notes": ["Every transition is moved up by 0.64 eV, which makes the least direct gap 2.41 eV, as in HSE06. The band gap in HSE06 is 2.28 eV, and without phonons nothing is absorbed between the two.", "The transition across r²SCAN+rVV10's least direct gap, at a point near k = (0.15, 0, −0.53), is weak: its Kane energy 2|p|²/m is 0.19 eV, as a mean over polarisations. The first transition at that point whose mean Kane energy is 1 eV or more lies 1.70 eV higher. But absorption is strong just above that gap, so the transition across the least direct gap doesn't describe the edge.", "Some polarisation reaches 1 per μm at 2.41 eV, and at 2.72 eV all of them do, a spread of 0.31 eV. The first polarisation lies at 47° from c and the last along b, 90° apart.", "Up to 9 eV, the mean ε₂, smoothed by 0.1 eV, has 5 peaks, of which the lowest in energy and the most prominent are 6.0 at 2.9 eV, 3.2 at 3.7 eV, 4.2 at 4.7 eV and 2.7 at 7.6 eV.", "The mean index rises by 0.3709 from 656 to 486 nm, for an Abbe number of 3.9, which doesn't count, since the crystal absorbs at or near those wavelengths.", "Sunlight (AM1.5G) offers 9.3 mA/cm² above the band gap of 2.28 eV, of which a film 500 nm thick on a mirror, with no reflection at its front, absorbs 7.3 by direct transitions. With only the radiative loss of a perfect absorber with that gap, a film's efficiency would be 13.3%.", "The remaining notes are on the crystal's structure and ground state.", "In our tests on crystals of molecules, so narrow a gap in r²SCAN+rVV10 was typically 25 to 40% narrower than HSE06's, which may itself be too narrow."]}, "run_times": {"this_property": ["HSE06 single point with band energies (30 atoms, 24 k-points, bands at 6 k-points): 24 s on 32 vCPUs (Intel Xeon).", "r²SCAN+rVV10 single point with independent-particle optics (30 atoms, 36 k-points, 18-point k-mesh for the optics, 181 bands, k·p interpolation between the k-points): 34 s on 16 vCPUs (Intel Xeon).", "r²SCAN+rVV10 single point with independent-particle optics (30 atoms, 36 k-points, 1 k-point for the optics, 45 empty bands): 23 s on 16 vCPUs (Intel Xeon).", "Together these used 28 vCPU-minutes."]}}